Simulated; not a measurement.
{"formula": "V2Ni9Cu", "space_group": "P4/mmm", "property": "optical response and colour of a metal", "method": {"name": "r²SCAN", "program": "dft", "known_error": "In our tests on 21 metals, its reflectance near 633 nm missed the measured one by 4 percentage points in the median, but by 19 to 28 in copper, TiN and AuAl₂, and in an earlier test by 38 in VN."}, "notes": ["The spectrum is that of independent particles, without local fields or spin–orbit coupling. The free electrons' damping isn't calculated, but taken as 0.1 eV. The transitions between bands are smeared by 0.1 eV, and their lifetimes, which would smooth peaks and dips, are left out.", "A reflectance is a flat surface's at normal incidence, and the colour is that of its mirror reflection in daylight. They and ε are means over polarisations. The film is free-standing and has that mean ε, and the sunlight is AM1.5G. The sphere is far smaller than the wavelength, and a value for a range is a mean over photon energy.", "These are the figures of the magnetic order that is given, and can change much with that order. The plasma energy and colour can be far off if the moments are false.", "The lowest plasmon is taken as the first energy at which ε₁ rises through zero with an ε₂ under 2, or under 5 if that zero is sharp. The strongest peak of energy loss can lie far higher. Over 8 eV ε₁ often grazes zero, so the plasmon can be many eV wide, and another zero could have counted. Its energy hasn't been tested against measurement."], "caution": "The crystal's structure or ground state is in some doubt; see the notes after the results.", "structure": {"cell": {"a": 3.513, "c": 10.486}, "sites": [["V", "2g", 0, 0, 0.326], ["Ni", "1c", 0.5, 0.5, 0], ["Ni", "2e", 0, 0.5, 0.5], ["Ni", "2h", 0.5, 0.5, 0.3355], ["Ni", "4i", 0, 0.5, 0.17], ["Cu", "1a", 0, 0, 0]], "relaxed_in": "r²SCAN", "starting_structure": "a calculated one from the Alexandria database"}, "values": {"unscreened_plasma_energy_of_free_electrons_eV": 2.42, "least_unscreened_plasma_energy_over_polarisations_eV": 1.94, "polarisation_of_plasmon_and_onset": "across c", "lowest_plasmon_eV": 10.93, "interband_onset_eV": null, "reflectance_percent": {"450 nm": 69, "550 nm": 71, "633 nm": 70, "650 nm": 70}, "permittivity_at_633_nm": {"ε1": -11, "ε2": 46}, "interband_ε2": {"0.5 eV": 51, "0.75 eV": 79, "1 eV": 77, "1.25 eV": 63, "1.5 eV": 64, "2 eV": 44, "3 eV": 17, "5 eV": 5.9}, "plasmonic_quality_−ε1/ε2_at_633_nm": 0.25, "colour_CIELAB": {"L*": 87, "a*": -1, "b*": 1, "C*": 2}, "sunlight_absorbed_by_an_opaque_piece_percent": 30, "daylight_through_a_10_nm_film_percent": 10, "width_of_hyperbolic_range_eV": 0.0, "absorption_of_a_small_sphere_in_water_um2_per_um3": {"400 to 700 nm": 8.9, "700 to 1350 nm": 2.3}, "mean_interband_ε2_from_800_to_2500_nm": 70}, "ground_state": {"method": "r²SCAN", "program": "dft", "energy_above_hull_meV_per_atom": 10, "magnetic_order": "ferromagnetic"}, "notes_on_the_results": {"notes": ["The free electrons' plasma energy is 2.42 eV (2.6 across c and 1.9 along c). The plasmon is given for light polarised across c, where the crystal conducts best. That polarisation's ε₁ first rises through zero at 0.28 eV, but with an ε₂ of 76 that is too damped to count as a plasmon. The lowest zero that is sharp, or has little loss, is the plasmon at 10.93 eV.", "Up to 8 eV, the mean ε₂ of the transitions between bands has a local peak of 81 at 0.9 eV. For light polarised across c, the ε₂ of the transitions between bands is already over 1 at 0.3 eV, the lowest energy that is looked at, so no onset is given. A clear window, in which it stays under 1 just above the plasmon, is looked for only where the plasmon lies under 5 eV.", "The absorption of a small sphere of it in water has no strong, clear peak between 0.5 and 5 eV, but rises to 90 μm² per μm³ by 5 eV. The sphere's plasmon needs ε₁ near −3.5 and a small ε₂.", "From 1.46 eV to 1.51 eV, ε₁ is negative for one polarisation and positive for another. But to count as hyperbolic it has to be larger in size than ε₂ in both, and no such range is 0.05 eV wide. Within that stretch it comes nearest at 1.47 eV, where ε is 1.5 + 57i across c and −2.6 + 85i along c.", "The remaining notes are on the crystal's structure and ground state.", "DFT often gives a metal weak moments that the real one lacks, so this one's may not be real."]}, "run_times": {"this_property": ["r²SCAN single point with independent-particle optics (12 atoms, 726 k-points, 363-point k-mesh for the optics, 204 bands, k·p interpolation between the k-points, spin-polarised): 2.5 min on 16 vCPUs (AMD EPYC)."]}}